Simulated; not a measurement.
{"formula": "ScZn3", "space_group": "Cmcm", "property": "plasma frequency and Fermi velocity", "method": {"name": "r²SCAN", "program": "The DFT code and BoltzTraP2 26.3.1", "known_error": "In our tests on 28 metals, its plasma frequencies missed the measured ones by 13% in the median and were mostly too high, most of all in the magnets Fe and FeSn, at 1.7 and 2.6 times the measured."}, "notes": ["BoltzTraP2 interpolated the bands from 1708 irreducible k-points. The sums over the Fermi surface are at 300 K, without spin–orbit coupling. The plasma frequency is Drude's, unscreened. All electrons are taken to have one mean free path λ, which isn't calculated. Correlations that make electrons heavier are left out."], "caution": "The crystal's structure or ground state is in some doubt; see the notes after the results.", "values": {"plasma_frequency_eV": 5.08, "rms_fermi_velocity_1e5_m_per_s": 6.18, "resistivity_times_mean_free_path_1e-16_ohm_m2": 12.6, "lowest_plasma_frequency_eV": 4.3, "highest_plasma_frequency_eV": 5.84, "resistivity_times_mean_free_path_along_best_axis_1e-16_ohm_m2": 9.32, "resistivity_times_mean_free_path_along_worst_axis_1e-16_ohm_m2": 16.5}, "structure": {"cell": {"a": 6.256, "b": 9.678, "c": 4.269}, "sites": [["Sc", "4c", 0, 0.1398, 0.25], ["Zn", "4c", 0, 0.6705, 0.25], ["Zn", "8g", 0.2105, 0.4095, 0.25]], "relaxed_in": "r²SCAN", "starting_structure": "a calculated one from the Open Quantum Materials Database"}, "ground_state": {"method": "r²SCAN", "program": "dft", "energy_above_hull_meV_per_atom": 28, "magnetic_order": "none"}, "notes_on_the_results": {"notes": ["The plasma frequency is 5.84 eV along c, 4.99 along b and 4.30 along a, with a root mean square of 5.08. On their own k-mesh, these sums have 0.42 states per eV and atom at the Fermi level.", "The resistivity times λ is 9.32 × 10⁻¹⁶ Ω m² along c, 14.1 along b and 16.5 along a, with a harmonic mean of 12.6.", "The remaining notes are on the crystal's structure and ground state.", "The crystal lies 28 meV per atom above another structure of this formula, one built by analogy with a form of LuZn₃, in space group Pnma."]}, "run_times": {"this_property": ["r²SCAN single point with band energies (8 atoms, 336 k-points, bands at 105 k-points): 16 s on 4 vCPUs (AMD EPYC).", "r²SCAN single point with band energies, 6 runs (8 atoms, 336 k-points): from 10 s (bands at 283 k-points) to 23 s (bands at 1,708 k-points) on 16 vCPUs (AMD EPYC), summing to 82 s.", "BoltzTraP2, band interpolation and Boltzmann transport, 4 runs (8 atoms, 5 bands): from 8 s (283 irreducible k-points) to 19 s (1,708 irreducible k-points) on 4 vCPUs (AMD EPYC), summing to 48 s.", "Together these used 26 vCPU-minutes."]}}